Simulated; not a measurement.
{"material": "amorphous Cu₇₀Zr₃₀", "family": "amorphous metals", "design": {"base": "Cu", "second": "Zr", "second_percent": 30, "third": null, "third_percent": 0, "fourth": null, "fourth_percent": 0}, "nominal_atomic_percent": {"Cu": 70.0, "Zr": 30.0}, "method": "One cell of this glass, which learned potentials quenched from the melt and DFT then relaxed. One cell's values scatter about the glass's. So fast a quench leaves more disorder than a real glass has, and the composition may really crystallise or unmix. VASP then calculated the cells in r²SCAN at one k-point, without spin. A cell counts as relaxed if no force is over 0.15 eV/Å. For the moduli, our DFT code relaxed the atoms of this cell further, to a tolerance of 0.01 eV/Å, in r²SCAN at one k-point, at VASP's volume and with spin treated as in VASP. No atom moved by more than 0.03 Å. Our DFT code then relaxed the atoms again under each of six strains, at ±1%. A cell gives no moduli if an atom then moves by over 0.15 Å. One k-point is coarse for a metal, so a finer mesh could move the moduli either way. The moduli are Voigt's averages, an upper bound. Neighbours are counted within the mean of their solid-angle shells, and their means are over the atoms. The mean bond length averages each kind of bond's median. The formation energy is from the elements' crystals and molecules, whose runs had their own cutoff and k-meshes, with no correction.", "check_against_measurements": {"summary": "Against measurements on amorphous metals, this method's mean error, and its root-mean-square error in a change, were: density 3% high and 9% (31 cases); Young's modulus 9% low and 17% (58 cases, and 2 with no value). Over amorphous materials of all sorts, they were 1% high and 2% for 50 bond lengths, and 1% high and 13% for 53 coordination numbers. No formation energy or thermal conductivity was compared. Magnetisations were compared almost only for alloys rich in Fe, Co and Ni. The spins start parallel, so a dilute alloy can keep a moment here and really be no ferromagnet, as Co₄₅Y₅₅ did, with 0.12 T. Moduli for which DFT relaxed the atoms under strain, as here, weren't compared with measurements. In those that were, a learned potential proposed how the atoms shift, which relaxes them less fully, and so gives stiffer values. So this record's method is probably further below measured moduli, on average, than that comparison shows.", "properties": {"density": {"bar": "missed, with an error in a change of 9%, against a bar of 5.5% and 80% for predicting no change", "least_change_taken_as_resolved": "10%"}, "Young's modulus": {"bar": "unchecked", "least_change_taken_as_resolved": "22%"}}}, "atoms_in_the_cell": {"Cu": 70, "Zr": 30}, "density_g_per_cm3": 7.959, "youngs_modulus_gpa": 67.794, "mean_coordination": 11.96, "mean_bond_length_angstrom": 2.755, "formation_energy_ev_per_atom": -0.065, "bulk_modulus_gpa": 134.09, "shear_modulus_gpa": 23.943, "failures": [], "structure_from_the_learned_potential": {"cubic_cell_side_angstrom": 11.416, "positions_angstrom": {"Cu": [[10.411, 10.551, 3.961], [9.814, 4.296, 10.312], [4.565, 10.295, 1.492], [3.308, 5.6, 7.854], [8.896, 10.565, 9.419], [9.782, 3.045, 7.892], [8.159, 6.131, 2.299], [0.971, 0.77, 11.325], [7.479, 7.212, 7.045], [4.47, 3.239, 0.987], [6.823, 8.715, 4.951], [3.782, 10.523, 6.935], [11.188, 7.633, 6.919], [9.211, 8.729, 2.243], [3.879, 7.731, 1.641], [9.512, 4.883, 4.004], [8.084, 1.681, 1.203], [4.435, 1.566, 8.837], [5.254, 6.681, 9.117], [3.033, 3.686, 3.229], [8.563, 0.817, 7.415], [4.402, 3.409, 7.019], [2.387, 3.133, 8.393], [5.52, 3.597, 4.845], [7.608, 3.736, 3.043], [0.015, 6.011, 5.094], [3.566, 8.617, 8.841], [4.129, 5.578, 5.289], [11.38, 10.08, 9.852], [4.63, 10.593, 9.389], [2.535, 9.614, 2.843], [4.821, 7.63, 3.958], [6.972, 6.947, 10.879], [9.914, 4.284, 1.459], [5.029, 8.611, 11.044], [1.739, 9.24, 7.171], [10.821, 3.611, 5.574], [0.397, 2.952, 9.839], [5.999, 2.078, 10.858], [2.927, 1.452, 6.746], [2.567, 2.642, 10.891], [6.142, 10.149, 6.77], [6.626, 2.808, 8.246], [8.371, 8.902, 11.352], [0.859, 2.706, 1.559], [0.533, 1.968, 7.207], [10.73, 0.902, 9.174], [5.056, 5.895, 0.269], [10.379, 2.187, 0.284], [2.006, 4.981, 9.848], [5.859, 5.207, 7.101], [10.337, 1.219, 5.6], [0.561, 8.601, 4.795], [9.171, 6.405, 0.093], [1.1, 2.113, 4.068], [9.313, 5.575, 6.466], [1.522, 7.484, 0.959], [3.267, 6.949, 10.624], [2.974, 8.863, 5.122], [2.0, 6.875, 6.347], [3.946, 0.677, 11.141], [0.248, 9.199, 2.337], [6.652, 0.295, 8.767], [7.842, 10.734, 2.376], [8.385, 9.496, 7.016], [10.828, 8.344, 0.102], [0.52, 4.36, 3.284], [0.044, 5.888, 10.962], [0.546, 0.259, 2.398], [3.687, 1.789, 4.524]], "Zr": [[10.023, 10.898, 0.67], [8.058, 3.042, 5.788], [2.276, 6.756, 3.62], [6.796, 8.912, 9.07], [7.309, 4.299, 0.426], [7.985, 11.308, 4.881], [9.389, 8.041, 4.938], [4.859, 10.447, 4.087], [2.383, 9.792, 0.087], [9.929, 2.044, 3.117], [10.732, 10.449, 7.144], [6.029, 1.673, 2.89], [4.774, 7.764, 6.65], [5.102, 5.178, 2.691], [7.059, 5.973, 4.701], [2.074, 3.966, 5.737], [8.463, 1.945, 9.96], [1.61, 11.167, 5.059], [9.624, 7.687, 9.044], [1.156, 7.729, 9.355], [2.004, 0.166, 8.844], [7.856, 5.168, 8.787], [4.639, 4.129, 9.72], [0.089, 5.059, 8.021], [6.565, 8.235, 2.031], [10.831, 6.628, 2.296], [6.581, 10.985, 0.05], [2.944, 1.123, 2.084], [2.28, 4.969, 1.008], [5.587, 1.174, 6.28]]}}, "structure_relaxed_by_dft": {"cubic_cell_side_angstrom": 11.445, "positions_angstrom": {"Cu": [[10.424, 10.647, 3.944], [9.924, 4.341, 10.325], [4.545, 10.286, 1.526], [3.26, 5.537, 7.879], [8.904, 10.571, 9.401], [9.876, 3.012, 7.909], [8.175, 6.161, 2.266], [1.021, 0.788, 11.34], [7.47, 7.231, 7.106], [4.481, 3.21, 0.995], [6.775, 8.751, 5.081], [3.729, 10.514, 6.932], [11.185, 7.701, 6.893], [9.296, 8.841, 2.196], [3.943, 7.674, 1.652], [9.522, 4.93, 3.974], [8.125, 1.675, 1.176], [4.427, 1.559, 8.858], [5.226, 6.662, 9.198], [3.06, 3.653, 3.2], [8.541, 0.851, 7.423], [4.433, 3.401, 7.02], [2.395, 3.103, 8.386], [5.553, 3.528, 4.848], [7.58, 3.724, 3.142], [0.013, 6.033, 5.086], [3.558, 8.666, 8.929], [4.186, 5.521, 5.322], [0.014, 9.986, 9.737], [4.652, 10.632, 9.36], [2.579, 9.495, 2.864], [4.818, 7.646, 4.02], [6.97, 6.934, 11.03], [10.069, 4.389, 1.434], [5.051, 8.658, 11.105], [1.66, 9.293, 7.269], [10.847, 3.662, 5.573], [0.387, 2.887, 9.762], [6.051, 2.084, 10.894], [2.963, 1.448, 6.737], [2.558, 2.645, 10.909], [6.066, 10.112, 6.895], [6.613, 2.814, 8.313], [8.391, 8.917, 11.373], [0.918, 2.764, 1.551], [0.549, 1.927, 7.162], [10.753, 0.824, 9.211], [5.067, 5.784, 0.252], [10.44, 2.21, 0.29], [1.96, 4.927, 9.872], [5.883, 5.201, 7.168], [10.301, 1.284, 5.578], [0.536, 8.624, 4.72], [9.226, 6.472, 0.048], [1.106, 2.127, 4.041], [9.329, 5.702, 6.417], [1.567, 7.534, 1.038], [3.293, 6.961, 10.71], [2.906, 8.878, 5.202], [1.948, 6.868, 6.428], [3.964, 0.679, 11.154], [0.289, 9.349, 2.295], [6.687, 0.287, 8.84], [7.97, 10.854, 2.314], [8.343, 9.555, 7.005], [10.915, 8.366, 0.083], [0.551, 4.403, 3.29], [0.075, 5.916, 11.094], [0.403, 0.361, 2.328], [3.719, 1.746, 4.505]], "Zr": [[10.105, 10.951, 0.458], [8.061, 3.1, 5.9], [2.337, 6.704, 3.707], [6.819, 8.867, 9.123], [7.415, 4.271, 0.481], [7.997, 11.407, 4.844], [9.371, 8.179, 4.895], [4.861, 10.459, 4.142], [2.362, 9.815, 0.06], [9.958, 2.2, 3.099], [10.69, 10.531, 7.092], [6.004, 1.631, 2.855], [4.7, 7.715, 6.735], [5.155, 5.21, 2.699], [7.087, 6.015, 4.747], [2.079, 3.975, 5.747], [8.517, 2.008, 9.964], [1.556, 11.209, 5.083], [9.671, 7.736, 9.013], [1.197, 7.629, 9.383], [1.978, 0.194, 8.842], [7.913, 5.185, 8.844], [4.622, 4.093, 9.755], [0.04, 5.101, 7.993], [6.616, 8.283, 2.106], [10.887, 6.732, 2.361], [6.574, 11.001, 0.086], [2.879, 1.021, 2.085], [2.309, 5.009, 1.011], [5.623, 1.1, 6.343]]}}, "run_times": ["tight r²SCAN relaxation in our DFT code, 6 runs (100 atoms): 42 to 49 s each on 16 vCPUs (AMD EPYC, Intel Xeon).", "r²SCAN relaxations in our DFT code at a strain of each sign, 22 runs (100 atoms): 56 to 296 s each on 16 vCPUs (AMD EPYC, Intel Xeon)."]}